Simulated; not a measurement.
{"formula": "Sr4Ca4Mg", "space_group": "I4/mmm", "property": "optical response and colour of a metal", "method": {"name": "r²SCAN", "program": "dft", "known_error": "In our tests on 21 metals, its reflectance near 633 nm missed the measured one by 4 percentage points in the median, but by 19 to 28 in copper, TiN and AuAl₂, and in an earlier test by 38 in VN."}, "notes": ["The spectrum is that of independent particles, without local fields or spin–orbit coupling. The free electrons' damping isn't calculated, but taken as 0.1 eV. The transitions between bands are smeared by 0.1 eV, and their lifetimes, which would smooth peaks and dips, are left out.", "A reflectance is a flat surface's at normal incidence, and the colour is that of its mirror reflection in daylight. They and ε are means over polarisations. The film is free-standing and has that mean ε, and the sunlight is AM1.5G. The sphere is far smaller than the wavelength, and a value for a range is a mean over photon energy. The dip is the lowest clear local minimum from 390 to 750 nm, and its place is only rough.", "The lowest plasmon is taken as the first energy at which ε₁ rises through zero with an ε₂ under 2, or under 5 if that zero is sharp. The strongest peak of energy loss can lie far higher. Over 8 eV ε₁ often grazes zero, so the plasmon can be many eV wide, and another zero could have counted. Its energy hasn't been tested against measurement."], "structure": {"cell": {"a": 11.899, "c": 5.824}, "sites": [["Sr", "8i", 0.3178, 0, 0], ["Ca", "8h", 0.3427, 0.3427, 0], ["Mg", "2a", 0, 0, 0]], "relaxed_in": "r²SCAN", "starting_structure": "a calculated one from the Alexandria database"}, "values": {"unscreened_plasma_energy_of_free_electrons_eV": 3.0, "least_unscreened_plasma_energy_over_polarisations_eV": 2.92, "polarisation_of_plasmon_and_onset": "none, as they are those of the mean ε", "lowest_plasmon_eV": 8.22, "interband_onset_eV": null, "reflectance_percent": {"450 nm": 59, "550 nm": 75, "633 nm": 75, "650 nm": 75}, "permittivity_at_633_nm": {"ε1": -9.3, "ε2": 5.1}, "dip_in_reflectance": {"wavelength_nm": 400, "reflectance_percent": 41}, "interband_ε2": {"0.5 eV": 57, "0.75 eV": 29, "1 eV": 19, "1.25 eV": 14, "1.5 eV": 13, "2 eV": 4.6, "3 eV": 2.5, "5 eV": 2.0}, "plasmonic_quality_−ε1/ε2_at_633_nm": 1.8, "colour_CIELAB": {"L*": 89, "a*": -4, "b*": 12, "C*": 13}, "sunlight_absorbed_by_an_opaque_piece_percent": 29, "daylight_through_a_10_nm_film_percent": 62, "width_of_hyperbolic_range_eV": 0.0, "absorption_of_a_small_sphere_in_water_um2_per_um3": {"400 to 700 nm": 70, "700 to 1350 nm": 6.7}, "mean_interband_ε2_from_800_to_2500_nm": 23}, "ground_state": {"method": "r²SCAN", "program": "dft", "energy_above_hull_meV_per_atom": 59, "magnetic_order": "none"}, "notes_on_the_results": {"notes": ["The free electrons' plasma energy is 3.00 eV (2.9 across c and 3.1 along c). With the transitions between bands, the lowest plasmon lies at 8.22 eV, where the mean ε₁ rises through zero and ε₂, with the free electrons' part, is 0.31. By axis, the lowest plasmons are: 4.62 eV across c and none under 8 eV along c.", "Up to 8 eV, the mean ε₂ of the transitions between bands has local peaks of 3.1 at 3.2 eV and 2.0 at 5.0 eV. It is already over 1 at 0.3 eV, the lowest energy that is looked at, so no onset is given. A clear window, in which it stays under 1 just above the plasmon, is looked for only where the plasmon lies under 5 eV.", "Between 0.5 and 5 eV, a small sphere of it in water absorbs with its most prominent peak at 2.68 eV, where its cross-section for each volume is 137 μm² per μm³ and ε is −3.3 + 1.9i. The sphere's plasmon needs ε₁ near −3.5 and a small ε₂.", "From 4.63 eV to 4.72 eV, ε₁ is negative for one polarisation and positive for another. But to count as hyperbolic it has to be larger in size than ε₂ in both, and no such range is 0.05 eV wide. Within that stretch it comes nearest at 4.68 eV, where ε is 0.02 + 1.8i across c and −0.58 + 1.6i along c."]}, "run_times": {"this_property": ["r²SCAN single point with independent-particle optics (9 atoms, 160 k-points, 80-point k-mesh for the optics, 193 bands, k·p interpolation between the k-points): 1.9 min on 4 vCPUs (AMD EPYC)."]}}